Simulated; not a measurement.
{"formula": "Ba3Ag4In4", "space_group": "C2/m", "property": "relaxed structure and formation energy", "method": {"name": "r²SCAN", "program": "dft", "known_error": "On alloys and other crystals with few anions or none in our tests, it missed measured formation enthalpies by 0.05 eV per atom and volumes by 1.5% on average. Its competing phases and elements may have used any of our builds. Put on one zero, their energies agreed within 0.13 meV per atom in nine of ten, but about one magnetic run in fifty ended in another state."}, "notes": ["The hull is built from a list of measured and predicted phases of these elements, in the same method. Most of those were relaxed by a learned potential and then loosely by DFT, which in a few left the potential's cell as it was.", "In our tests the cohesive energies of 22 transition metals missed by 0.4 eV per atom on average, and a compound carries its elements' errors in proportion.", "The states at the Fermi level are averaged over about 0.1 eV.", "A label such as Ba1 counts that element's sites, in the structure's order.", "The formation energy is relative to bcc Ba, fcc Ag and tetragonal In."], "structure": {"cell": {"a": 28.313, "b": 4.659, "c": 5.089, "beta": 96.78}, "sites": [["Ba", "2a", 0, 0, 0], ["Ba", "4i", 0.1502, 0, 0.6222], ["Ag", "4i", 0.2521, 0, 0.3323], ["Ag", "4i", 0.3993, 0, 0.93], ["In", "4i", 0.2953, 0, 0.8667], ["In", "4i", 0.4477, 0, 0.4652]], "relaxed_in": "r²SCAN", "before_relaxation": {"source": "a calculated one from the Alexandria database", "space_group": "P-1", "cell": {"a": 4.615, "b": 5.127, "c": 14.658, "alpha": 96.75, "beta": 98.94, "gamma": 90.19}, "sites": [["Ba", "1a", 0, 0, 0], ["Ba", "2i", 0.1481, 0.6201, 0.3004], ["Ag", "2i", 0.252, 0.3263, 0.5058], ["Ag", "2i", 0.4013, 0.9294, 0.8002], ["In", "2i", 0.2996, 0.8644, 0.596], ["In", "2i", 0.449, 0.464, 0.8955]]}}, "values": {"formation_energy_eV_per_atom": -0.389, "energy_above_hull_meV_per_atom": 55, "cohesive_energy_eV_per_atom": 2.86, "band_gap_eV": 0.0, "states_at_fermi_level_per_eV_per_atom": 0.6, "unenhanced_sommerfeld_coefficient_mJ_per_K2_per_mol_of_atoms": 1.42, "density_g_per_cm3": 6.49, "volume_Å3_per_atom": 30.3, "magnetic_order": "none", "dimensions_of_bonding": 3, "is_polar": false, "nearest_neighbours_Å": {"Ag–In": 2.79, "Ba–Ag": 3.39}, "neighbours": {"Ba1": "4 Ag at 3.67 Å and 8 In at 3.75 Å", "Ba2": "7 Ag at 3.39 to 3.79 Å and 6 In (2 at 3.61, 2 at 3.69 and 2 at 3.86 Å)", "Ag1": "4 In (1 at 2.79, 2 at 2.82 and 1 at 2.85 Å), 2 Ag at 2.90 Å and 3 Ba (1 at 3.39 and 2 at 3.60 Å)", "Ag2": "3 In (1 at 2.87, 1 at 2.90 and 1 at 2.92 Å) and 6 Ba (2 at 3.65, 2 at 3.67 and 2 at 3.79 Å)", "In1": "5 Ag at 2.79 to 2.92 Å, 4 Ba (2 at 3.69 and 2 at 3.86 Å) and 2 In at 3.83 Å", "In2": "2 Ag at 2.87 and 2.90 Å, 1 In at 2.94 Å and 6 Ba (2 at 3.61 and 4 at 3.75 Å)"}, "lowest_mixture_of_other_formulas": [{"formula": "BaIn2", "space_group": "Imma", "share_of_atoms": 0.545, "formation_energy_eV_per_atom": -0.655, "structure_is_from": "the Materials Project"}, {"formula": "BaAg5", "space_group": "P6/mmm", "share_of_atoms": 0.364, "formation_energy_eV_per_atom": -0.164, "structure_is_from": "the Materials Project"}, {"formula": "BaAg2", "space_group": "P6/mmm", "share_of_atoms": 0.091, "formation_energy_eV_per_atom": -0.291, "structure_is_from": "the Materials Project"}], "energy_above_that_mixture_meV_per_atom": 55}, "notes_on_the_results": {"notes": ["DFT reaches this structure both by itself and after a learned potential has taken the relaxation's first steps. No distortion of lower symmetry was looked for, except any that an order of spins or orbitals brings, so the crystal may be unstable against one.", "The crystal's relaxation began in space group P-1 with 11 atoms in the primitive cell, and ended within 0.03 Å of the higher symmetry of space group C2/m.", "The BaAg₂ in the mixture lies 7 meV per atom below a measured form, which is in space group Imma (COD 2009180).", "Another structure of this formula, one from Alexandria in space group Immm, lies 13 meV per atom above the crystal.", "No lower state came from starting with parallel spins."]}, "run_times": {"relaxation_and_ground_state": ["The learned potential PET-MAD, first guess at the structure, which DFT may not use (11 atoms): 16 s on 4 vCPUs (AMD EPYC).", "r²SCAN single point, 2 runs (11 atoms, 36 k-points, spin-polarised): 69 s to 1.7 min each on 4 vCPUs (Intel Xeon).", "r²SCAN single point, 3 runs (11 atoms, 112 k-points, light settings): from 11 s to 14 s (spin-polarised) on 16 vCPUs, summing to 38 s.", "r²SCAN relaxation, 3 runs (11 atoms): from 18 s (48 k-points, 5 steps) to 50 s (270 k-points, 5 steps) on 16 vCPUs, summing to 88 s.", "r²SCAN single point with band energies (11 atoms, 168 k-points, bands at 340 k-points): 23 s on 16 vCPUs (AMD EPYC).", "Together these used 52 vCPU-minutes."]}}